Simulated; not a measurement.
{"formula": "LaMgNi2Ge2", "space_group": "P-3m1", "property": "optical response and colour of a metal", "method": {"name": "r²SCAN", "program": "dft", "known_error": "In our tests on 21 metals, its reflectance near 633 nm missed the measured one by 4 percentage points in the median, but by 19 to 28 in copper, TiN and AuAl₂, and in an earlier test by 38 in VN."}, "notes": ["The spectrum is that of independent particles, without local fields or spin–orbit coupling. The free electrons' damping isn't calculated, but taken as 0.1 eV. The transitions between bands are smeared by 0.1 eV, and their lifetimes, which would smooth peaks and dips, are left out.", "A reflectance is a flat surface's at normal incidence, and the colour is that of its mirror reflection in daylight. They and ε are means over polarisations. The film is free-standing and has that mean ε, and the sunlight is AM1.5G. The sphere is far smaller than the wavelength, and a value for a range is a mean over photon energy.", "r²SCAN misplaces the f levels of La, so the transitions from or to them are unreliable.", "The lowest plasmon is taken as the first energy at which ε₁ rises through zero with an ε₂ under 2, or under 5 if that zero is sharp. The strongest peak of energy loss can lie far higher. Over 8 eV ε₁ often grazes zero, so the plasmon can be many eV wide, and another zero could have counted. Its energy hasn't been tested against measurement."], "structure": {"cell": {"a": 4.169, "c": 7.038}, "sites": [["La", "1a", 0, 0, 0], ["Mg", "1b", 0, 0, 0.5], ["Ni", "2d", "1/3", "2/3", 0.3556], ["Ge", "2d", "1/3", "2/3", 0.7099]], "relaxed_in": "r²SCAN", "starting_structure": "a calculated one from the Alexandria database"}, "values": {"unscreened_plasma_energy_of_free_electrons_eV": 4.45, "least_unscreened_plasma_energy_over_polarisations_eV": 3.65, "polarisation_of_plasmon_and_onset": "across c", "lowest_plasmon_eV": 14.7, "interband_onset_eV": null, "reflectance_percent": {"450 nm": 41, "550 nm": 40, "633 nm": 41, "650 nm": 43}, "permittivity_at_633_nm": {"ε1": 0.65, "ε2": 10}, "interband_ε2": {"0.5 eV": 63, "0.75 eV": 25, "1 eV": 16, "1.25 eV": 18, "1.5 eV": 13, "2 eV": 9.8, "3 eV": 10, "5 eV": 9.5}, "colour_CIELAB": {"L*": 69, "a*": 2, "b*": -1, "C*": 2}, "sunlight_absorbed_by_an_opaque_piece_percent": 47, "daylight_through_a_10_nm_film_percent": 39, "width_of_hyperbolic_range_eV": 0.0, "absorption_of_a_small_sphere_in_water_um2_per_um3": {"400 to 700 nm": 19, "700 to 1350 nm": 8.9}, "mean_interband_ε2_from_800_to_2500_nm": 23}, "ground_state": {"method": "r²SCAN", "program": "dft", "energy_above_hull_meV_per_atom": 15, "magnetic_order": "none"}, "notes_on_the_results": {"notes": ["The free electrons' plasma energy is 4.45 eV (4.8 across c and 3.6 along c). The plasmon is given for light polarised across c, where the crystal conducts best. That polarisation's ε₁ first rises through zero at 1.90 eV, but with an ε₂ of 10 that is too damped to count as a plasmon. The lowest zero that is sharp, or has little loss, is the plasmon at 14.70 eV.", "For light polarised across c, the ε₂ of the transitions between bands is already over 1 at 0.3 eV, the lowest energy that is looked at, so no onset is given. A clear window, in which it stays under 1 just above the plasmon, is looked for only where the plasmon lies under 5 eV.", "The absorption of a small sphere of it in water has no strong, clear peak between 0.5 and 5 eV, but rises to 43 μm² per μm³ by 5 eV. The sphere's plasmon needs ε₁ near −3.5 and a small ε₂.", "From 5.44 eV to 6.18 eV, ε₁ is negative for one polarisation and positive for another, and that is the widest of several such stretches. But to count as hyperbolic it has to be larger in size than ε₂ in both, and no such range is 0.05 eV wide. Within that stretch it comes nearest at 5.88 eV, where ε is −1.8 + 6.8i across c and 1.4 + 8.6i along c."]}, "run_times": {"this_property": ["r²SCAN single point with independent-particle optics (6 atoms, 648 k-points, 98 bands, k·p interpolation between the k-points): 72 s on 4 vCPUs (AMD EPYC)."]}}